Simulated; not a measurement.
{"formula": "Ca7Au3", "space_group": "Pbca", "property": "electric field gradients and quadrupole couplings", "method": {"name": "r²SCAN", "program": "dft", "known_error": "These runs use's own PAW data, which differ from the ground state's."}, "notes": ["The gradients are for atoms at rest. Vzz is the tensor's principal value of largest size. A coupling is the size of eQVzz/h, for the isotope's tabulated quadrupole moment Q (Stone, IAEA, INDC(NDS)-0833, 2021). A site's number counts its element's sites in the structure's order.", "Spin–orbit coupling is left out, which can move the gradients at and beside Au. In our tests it moved some heavy elements' by next to nothing, and Bi's in Bi₂Se₃ by over half."], "caution": "Some of these results are doubtful; see the notes after them.", "values": {"sites": {"Ca1": {"Vzz_1e21_V_per_m2": 2.3, "asymmetry": 0.73, "isotope": "43Ca", "quadrupole_coupling_size_MHz": 2.27, "highest_NQR_line_MHz": 0.458}, "Ca2": {"Vzz_1e21_V_per_m2": 2.25, "asymmetry": 0.71, "isotope": "43Ca", "quadrupole_coupling_size_MHz": 2.22, "highest_NQR_line_MHz": 0.451}, "Ca3": {"Vzz_1e21_V_per_m2": 2.64, "asymmetry": 0.65, "isotope": "43Ca", "quadrupole_coupling_size_MHz": 2.61, "highest_NQR_line_MHz": 0.533}, "Ca4": {"Vzz_1e21_V_per_m2": 1.57, "asymmetry": 0.56, "isotope": "43Ca", "quadrupole_coupling_size_MHz": 1.54, "highest_NQR_line_MHz": 0.32}, "Ca5": {"Vzz_1e21_V_per_m2": 1.79, "asymmetry": 0.56, "isotope": "43Ca", "quadrupole_coupling_size_MHz": 1.77, "highest_NQR_line_MHz": 0.366}, "Ca6": {"Vzz_1e21_V_per_m2": -2.11, "asymmetry": 0.08, "isotope": "43Ca", "quadrupole_coupling_size_MHz": 2.08, "highest_NQR_line_MHz": 0.446}, "Ca7": {"Vzz_1e21_V_per_m2": -2.12, "asymmetry": 0.35, "isotope": "43Ca", "quadrupole_coupling_size_MHz": 2.09, "highest_NQR_line_MHz": 0.443}, "Au1": {"Vzz_1e21_V_per_m2": -11.2, "asymmetry": 0.91, "Vzz_axis": "at 86° to its shortest bond (to Ca)", "isotope": "197Au", "quadrupole_coupling_size_MHz": 149, "highest_NQR_line_MHz": 84.0}, "Au2": {"Vzz_1e21_V_per_m2": 11.6, "asymmetry": 0.62, "Vzz_axis": "at 48° to its shortest bond (to Ca)", "isotope": "197Au", "quadrupole_coupling_size_MHz": 153, "highest_NQR_line_MHz": 81.4}, "Au3": {"Vzz_1e21_V_per_m2": 11.2, "asymmetry": 0.57, "Vzz_axis": "at 47° to its shortest bond (to Ca)", "isotope": "197Au", "quadrupole_coupling_size_MHz": 148, "highest_NQR_line_MHz": 78.1}}}, "structure": {"cell": {"a": 6.728, "b": 20.609, "c": 18.022}, "sites": [["Ca", "8c", 0.0417, 0.2157, 0.1846], ["Ca", "8c", 0.0444, 0.125, 0.3746], ["Ca", "8c", 0.0599, 0.0294, 0.1891], ["Ca", "8c", 0.2149, 0.2157, 0.9778], ["Ca", "8c", 0.2408, 0.1275, 0.5823], ["Ca", "8c", 0.2509, 0.6271, 0.7873], ["Ca", "8c", 0.248, 0.0274, 0.9776], ["Au", "8c", 0.0262, 0.0207, 0.656], ["Au", "8c", 0.039, 0.7316, 0.6613], ["Au", "8c", 0.0386, 0.6164, 0.4401]], "relaxed_in": "r²SCAN", "starting_structure": "a measured one from the Crystallography Open Database"}, "ground_state": {"method": "r²SCAN", "program": "dft", "energy_above_hull_meV_per_atom": 0, "magnetic_order": "none"}, "notes_on_the_results": {"notes": ["By Löwdin's projections in the DFT code, Au1's d orbitals hold 9.69 electrons, and dxy + dx²−y² − (dxz + dyz)/2 − dz² is 0.00, with z along the axis of Vzz; Au2's d orbitals hold 9.69 electrons, and dxy + dx²−y² − (dxz + dyz)/2 − dz² is +0.01, with z along the axis of Vzz; Au3's d orbitals hold 9.68 electrons, and dxy + dx²−y² − (dxz + dyz)/2 − dz² is +0.01, with z along the axis of Vzz. These counts move charge from anions to cations, so they compare only between sites with like neighbours, and to about 0.03 electron. A positive imbalance makes Vzz more positive, but uneven p orbitals, which aren't counted, often outweigh it.", "The gradient at Au1, Au2 and Au3 is less sure than the known error says. Those of linear gold(I) were 11 to 38% too small, and those of square-planar gold(III) up to 1.9 mm/s off, most of all where the measured one is near zero.", "At Ca1, Ca2, Ca3, Ca4, Ca5, Ca6 and Ca7, a coarser mesh of k-points may change the gradient by up to a quarter, or by 0.04 × 10²¹ V/m² where it is small.", "Where the asymmetry is near 1, Vzz's sign and axis say little."]}, "run_times": {"this_property": ["r²SCAN single point with electric field gradients (80 atoms, 60 k-points): 3.0 min on 16 vCPUs (Intel Xeon).", "r²SCAN single point with electric field gradients on a coarser k-mesh as a check (80 atoms, 24 k-points): 76 s on 16 vCPUs (Intel Xeon).", "r²SCAN single point (80 atoms, 40 k-points): 8.7 min on 16 vCPUs (Intel Xeon).", "Together these used 3.5 vCPU-hours."]}}